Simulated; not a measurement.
{"formula": "KTbP4O12", "space_group": "P2_1", "property": "effective masses", "method": {"name": "r²SCAN without spin–orbit coupling or phonons, as the bare bands' conductivity masses, averaged over each edge's carriers at 300 K", "program": "Our DFT code and BoltzTraP2 26.3.1"}, "notes": ["A carrier's mass is the harmonic mean over directions.", "The distance to the next band is the least at one k-point, among the states within 0.1 eV of the edge.", "Real 4f levels, which are left out, can lie within the gap, and then take the place of a band edge.", "Coordinates of k are in the reciprocal axes of the conventional cell.", "The remaining notes are on the crystal's structure and ground state.", "Tb is calculated as trivalent, with its 4f electrons held in the core, so their moment and levels are left out. Its PAW file is pslibrary's, regenerated with an added f projector that was set by agreement with VASP.", "Tb's filled 4f level can really lie above the anions' bands, and narrow the gap greatly.", "The gap in r²SCAN is usually too narrow, unless a real 4f level lies inside it."], "caution": "Some of these results are doubtful; see the notes after them.", "structure": {"cell": {"a": 7.245, "b": 8.323, "c": 7.88, "beta": 91.68}, "sites": [["K", "2a", 0.2326, -0.0015, 0.2802], ["Tb", "2a", 0.2631, 0.3131, 0.757], ["P", "2a", 0.0637, 0.9377, 0.9044], ["P", "2a", 0.1158, 0.5656, 0.4006], ["P", "2a", 0.4009, 0.7304, 0.9022], ["P", "2a", 0.4978, 0.4637, 0.3803], ["O", "2a", 0.0264, 0.7205, 0.3529], ["O", "2a", 0.0363, 0.4254, 0.279], ["O", "2a", 0.074, 0.4097, 0.962], ["O", "2a", 0.1106, 0.509, 0.5791], ["O", "2a", 0.1805, 0.0835, 0.9274], ["O", "2a", 0.1886, 0.7804, 0.8895], ["O", "2a", 0.3243, 0.577, 0.3423], ["O", "2a", 0.3334, 0.0659, 0.615], ["O", "2a", 0.4136, 0.5678, 0.8261], ["O", "2a", 0.4655, 0.363, 0.533], ["O", "2a", 0.4739, 0.7594, 0.0782], ["O", "2a", 0.4903, 0.3551, 0.214]], "relaxed_in": "r²SCAN", "starting_structure": "a calculated one from the Materials Project"}, "values": {"electron_mass_mₑ": 0.55, "electron_masses_by_direction_mₑ": {"at 8° from the normal to the bc plane": 0.52, "along b": 0.55, "at 8° from c": 0.57}, "electron_density_of_states_mass_mₑ": 0.54, "effective_density_of_conduction_states_at_300_K_per_cm3": 9.9e+18, "conduction_bottom_at": "Γ", "distance_to_the_next_conduction_band_eV": 0.67, "hole_mass_mₑ": 5.5, "hole_masses_by_direction_mₑ": {"along b": 2.8, "at 16° from [10−1]": 6.5, "at 21° from [101]": 25}, "hole_density_of_states_mass_mₑ": 7.6, "effective_density_of_valence_states_at_300_K_per_cm3": 5.3e+20, "valence_top_at": "zone-boundary point k = (0.5, 0, −0.5)", "distance_to_the_next_valence_band_eV": 0.0}, "ground_state": {"method": "r²SCAN", "program": "our DFT code", "energy_above_hull_meV_per_atom": 0, "magnetic_order_without_4f_moments": "none"}, "notes_on_the_results": {"on_the_method": {"known_error": "We have no test on bands as narrow as its holes', whose masses depend strongly on the functional, and whose real carriers often hop as small polarons."}}, "run_times": {"this_property": ["Our DFT code, r²SCAN single point with band energies, 5 runs (36 atoms, 24 k-points): from 31 s (bands at 40 k-points) to 1.8 min (bands at 320 k-points) on 16 vCPUs (AMD EPYC), summing to 6.5 min.", "Our DFT code, r²SCAN single point with band energies (36 atoms, 24 k-points, bands at 1 k-point): 40 s on 4 vCPUs (AMD EPYC).", "BoltzTraP2, band interpolation and Boltzmann transport (36 atoms, 6 bands, 514 irreducible k-points): 4 s on 4 vCPUs (Intel Xeon).", "Together these used 1.8 vCPU-hours."]}}